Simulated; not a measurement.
{"formula": "K2ReH9", "space_group": "P-62m", "property": "effective masses", "method": {"name": "r²SCAN without spin–orbit coupling or phonons, as the bare bands' conductivity masses, averaged over each edge's carriers at 300 K", "program": "The DFT code and BoltzTraP2 26.3.1"}, "notes": ["A carrier's mass is the harmonic mean over directions.", "The distance to the next band is the least at one k-point, among the states within 0.1 eV of the edge.", "Spin–orbit coupling on its heavy atoms can change the masses markedly.", "Values are capped at 50 mₑ. A heavier mass is only rough, and the interpolation's noise can make it far too light.", "The remaining notes are on the crystal's structure and ground state.", "The gap in r²SCAN is typically 20 to 30% too narrow, by our tests.", "With spin–orbit coupling a gap in r²SCAN is usually too narrow, so it needn't be nearer the real one than the gap without."], "caution": "Some of these results are doubtful; see the notes after them.", "structure": {"cell": {"a": 9.508, "c": 5.516}, "sites": [["K", "3f", 0.408, 0, 0], ["K", "3g", 0.7372, 0, 0.5], ["Re", "1a", 0, 0, 0], ["Re", "2d", "1/3", "2/3", 0.5], ["H", "3f", 0.8241, 0, 0], ["H", "6i", 0.1271, 0, 0.2155], ["H", "6k", 0.1435, 0.51, 0.5], ["H", "12l", 0.2228, 0.6909, 0.2786]], "relaxed_in": "r²SCAN", "starting_structure": "a measured one from the Crystallography Open Database"}, "values": {"electron_mass_mₑ": 3.9, "electron_masses_by_direction_mₑ": {"in the ab plane": 4.4, "along c": 3.2}, "electron_density_of_states_mass_mₑ": 9.0, "effective_density_of_conduction_states_at_300_K_per_cm3": 6.8e+20, "conduction_bottom_at": "K", "distance_to_the_next_conduction_band_eV": 0.03, "hole_mass_mₑ": 9.7, "hole_masses_by_direction_mₑ": {"in the ab plane": "over 50", "along c": 3.4}, "hole_density_of_states_mass_mₑ": 12, "effective_density_of_valence_states_at_300_K_per_cm3": 1.1e+21, "valence_top_at": "L", "distance_to_the_next_valence_band_eV": 0.01}, "ground_state": {"method": "r²SCAN", "program": "dft", "energy_above_hull_meV_per_atom": 0, "magnetic_order": "none"}, "notes_on_the_results": {"notes": ["Holes, whose edge lies at L: 120 mₑ in the ab plane and 3.42 along c, with a harmonic mean of 9.69. Their density-of-states mass, with all bands and valleys, is 12.3 mₑ. At the edge's own wavevector, the next band lies 0.05 eV lower. Among the states within 0.1 eV of the edge, that vertical distance falls to about 0.01 eV.", "HSE06 puts the conduction bottom at Γ, so the electrons' masses may differ from these."], "on_the_method": {"known_error": "We have no test on bands as narrow as its electrons' and holes', whose masses depend strongly on the functional, and whose real carriers often hop as small polarons."}}, "run_times": {"this_property": ["r²SCAN single point with band energies, 5 runs (36 atoms, 36 k-points): from 13 s (bands at 25 k-points) to 56 s (bands at 320 k-points) on 16 vCPUs (AMD EPYC), summing to 2.9 min.", "BoltzTraP2, band interpolation and Boltzmann transport (36 atoms, 12 bands, 286 irreducible k-points): 4 s on 4 vCPUs (AMD EPYC).", "Together these used 46 vCPU-minutes."]}}